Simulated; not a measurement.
{"formula": "Hf9Mo4Si", "space_group": "P6_3/mmc", "property": "orbital make-up of the electronic states", "method": {"name": "r²SCAN, with Löwdin's projections of the states", "program": "our DFT code", "known_error": "In our tests on 61 crystals, our DFT code and VASP agreed within 0.05 eV on a centre and 1 point on a share nine times in ten, but another choice of orbitals often changes a share by 10 to 60% of itself, and typically moves a centre by 0.1 eV, or by 0.3 for an early metal's d and 0.7 for a metal's p."}, "notes": ["Our DFT code projects the states on free atoms' orbitals, made orthogonal by Löwdin's method, and our own script averages over energy, so counts and shares are approximate.", "A shell's centre is the mean energy of the middle 80% of its filled states, over all its element's atoms, and its marks are the means around their 10% and 90% points. Its count includes its share of the bonds, so a formally empty shell has one too.", "Energies are from the Fermi level, and states are counted down to −17 eV. A shell may have gaps between its marks, so its centre is a mean and needn't be a level. Weight in a distant band can pull a mark far out, and the centre too.", "Densities of states are of both spins, and are converged to about 5%, except beside narrow peaks and in dips. Those at the Fermi level are averaged over about 0.1 eV, so beside a steep edge they take in its tail.", "The rest of the states lies in shells that aren't named, such as most elements' outer s, or in no orbital, as between the atoms. Most metals' empty p shells aren't projected on, so their neighbours' counts and shares take in part of that weight.", "These states are calculated without spin–orbit coupling, which would split Hf 5d."], "values": {"filled_shells": {"Hf 5d": {"electrons_per_atom": 2.9, "centre_eV": -1.77, "lower_mark_eV": -3.9, "upper_mark_eV": -0.4}, "Mo 4d": {"electrons_per_atom": 5.3, "centre_eV": -2.11, "lower_mark_eV": -3.8, "upper_mark_eV": -0.7}, "Si 3p": {"electrons_per_atom": 3.2, "centre_eV": -3.12, "lower_mark_eV": -5.2, "upper_mark_eV": -1.1}}, "states_at_the_fermi_level_per_eV_per_atom": 0.6, "mean_states_per_eV_per_atom_in_ranges_from_the_fermi_level": {"−1.5 to 0 eV": 1.1, "−0.3 to 0 eV": 0.66, "0 to 0.3 eV": 0.58, "0 to 1.5 eV": 0.92}, "shares_at_the_fermi_level_percent": {"Hf 5d": 58, "Mo 4d": 26, "Si 3p": 2, "the rest": 13}, "states_at_the_fermi_level_per_eV_per_atom_of_its_element": {"Hf 5d": 0.55, "Mo 4d": 0.54, "Si 3p": 0.21}}, "structure": {"cell": {"a": 8.631, "c": 8.659}, "sites": [["Hf", "6h", 0.5379, 0.0758, 0.25], ["Hf", "12k", 0.1976, 0.3952, 0.045], ["Mo", "2a", 0, 0, 0], ["Mo", "6h", 0.8905, 0.781, 0.25], ["Si", "2c", "1/3", "2/3", 0.25]], "relaxed_in": "r²SCAN", "starting_structure": "a calculated one from the Materials Project"}, "ground_state": {"method": "r²SCAN", "program": "our DFT code", "energy_above_hull_meV_per_atom": 9, "magnetic_order": "none"}, "notes_on_the_results": {"notes": ["Within 1.5 eV of the Fermi level the density of states, per eV and atom and averaged over about 0.1 eV, is highest (1.73) at −1.40 eV. It stays above half of that from −2.33 to −0.43 eV, which reaches beyond those 1.5 eV. Within 1.5 eV of the Fermi level it is lowest (0.57) at +0.10 eV."]}, "run_times": {"this_property": ["Our DFT code, r²SCAN single point with density of states (28 atoms, 100 k-points, 648-point k-mesh for the density of states): 1.9 min on 16 vCPUs (AMD EPYC)."]}}